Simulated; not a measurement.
{"material": "amorphous Al₀.₆Ta₀.₄O₁.₆₃N₀.₁₈ on monolayer MoTe₂", "family": "amorphous insulators on monolayer channels", "design": {"channel": "MoTe2", "host": "Al", "guest": "Ta", "share": 0.4, "nitrogen": 0.1}, "what": "band alignment of amorphous Al₀.₆Ta₀.₄O₁.₆₃N₀.₁₈ and monolayer MoTe₂, as the mean of 16 stacks", "method": "A stack is periodic, with one perfect trigonal prismatic sheet of 12 formula units between the two faces of a film of the insulator. The film was melted and quenched alone by the learned potential PET-MAD, with every mass set to 25 u, and four hydrogens on each face, which extra anions balance (two H₂O in an oxide). Restraints kept it within 21 Å, the anions apart, and each hydrogen on an anion near its face. That potential, with D3's dispersion, laid the sheet on the film and set the stack's height. Then r²SCAN+rVV10 relaxed its atoms for up to about eight steps at Γ, and r²SCAN at one other k-point lined up the sheet and the film's middle by the potentials at their atoms. The insulator's edges are medians over 6 cells of the glass alone, which PET-MAD quenched and r²SCAN relaxed. They are from PBE0 with 1/ε∞ of exact exchange, in one snapshot of PET-MAD's zero-point and 300 K vibrations. The sheet is cut from the 2H crystal, as r²SCAN+rVV10 relaxes that. Its edges are the free sheet's in HSE06, each moved as spin–orbit coupling moves r²SCAN's. The code is our DFT code, but for the crystal, the spin–orbit shifts and the glass's ε∞, which are VASP's. The optical permittivity is from r²SCAN in VASP.", "check_against_measurements": {"summary": "This method failed its check, against 20 barriers for holes by photoemission on MoS₂ and WS₂ of one or more layers. A change of insulator was 1.31 eV off (root mean square), where 0.5 was allowed and predicting no change gives 1.28. The values were 1.0 eV off, and the worst, one each of TiO₂ and ZnO, 2.5 eV. Three changes of channel on silica were 0.95 eV off, against 0.57. Six conduction edges by internal photoemission were from 0.4 eV too low to 1.4 eV too high. These figures are from before hydrogen was tethered to the anions in the melt. The channel's gap, which the barrier for electrons subtracts, is unchecked, as are the density, the permittivity and the bonds.", "properties": {}}, "caveats": ["The barriers rest on the dipoles of the film's faces, which the potential and the assumed amount of hydrogen set, and the standard errors leave that out. The potential feels no long-range field, and nothing keeps a film unpolarised. So a stack's barriers are for the film's middle, between faces whose own can differ by 2 eV. An insulator that is grown on a sheet may meet it quite differently, and its screening of the sheet's gap isn't included.", "A stack has a gap if r²SCAN gives it over 0.3 eV at its one k-point. The others are averaged in, and the mean is unsound if they are the majority.", "By our own rule, a cell is partly crystallised if its cations' strongest Bragg peak is over half a perfect crystal's. Glassy ones have 0.15 to 0.4 of it, and some lie between.", "The hybrid's gaps of these glasses can miss those of real films by about 2 eV either way. Silica's is 9.9 eV against a measured 8.9 (Afanas'ev and Stesmans, 2000).", "The quick quench leaves defects in some films, such as molecules of water, or silicon with under four anions."], "percent_of_stacks_with_a_gap": 100.0, "channel_gap_ev": 1.373, "values": {"electron_barrier_ev": 0.937, "hole_barrier_ev": 3.118, "insulator_gap_ev": 5.428, "density_g_cm3": 5.256, "optical_permittivity": 3.451}, "standard_errors_of_sampling": {"electron_barrier_ev": 0.112, "hole_barrier_ev": 0.135, "insulator_gap_ev": 0.061, "density_g_cm3": 0.081, "optical_permittivity": 0.063}, "standard_deviation_between_stacks_ev": 0.385, "with_the_glass_edges_from": {"r2scan": {"electron_barrier_ev": 0.288, "hole_barrier_ev": 2.068}, "hse06": {"electron_barrier_ev": 0.617, "hole_barrier_ev": 2.701}, "dielectric_dependent_pbe0_at_rest": {"electron_barrier_ev": 1.088, "hole_barrier_ev": 3.305}}, "partly_crystallised_but_counted_with_the_rest": {"stacks": "0 of 16", "cells_of_the_glass": "0 of 6"}, "estimate_for_four_sheets": {"how": "No such stack was calculated. Four free sheets' edges are placed by the potentials at their outermost sheet's atoms, in the monolayer's line-up. They are from a 6×6 k-mesh, which can widen the gap by about 0.1 eV.", "electron_barrier_ev": 0.957, "hole_barrier_ev": 3.111, "channel_gap_ev": 1.36}, "definitions": "The barrier for holes is the channel's valence edge less the insulator's, and that for electrons is the insulator's conduction edge less the channel's. By our own rule, the glass's valence edge passes over one filled level for every 20 anions, which in oxides usually puts it 0.2 to 0.7 eV under the highest, and with nitrogen can put it further. Its conduction edge passes over up to as many empty levels that are spread over fewer than ten atoms.", "run_times": ["r²SCAN and HSE06 on the channel in our DFT code, 2 runs (3 to 12 atoms): 17 to 235 s each on 16 vCPUs (AMD EPYC, Intel Xeon).", "melt, quench and vibrations of the glass with PET-MAD, 6 runs (112 atoms): 1,071 to 1,195 s each on 4 vCPUs (Intel Xeon).", "r²SCAN relaxation of the glass in our DFT code, 6 runs (112 atoms): 168 to 369 s each on 16 vCPUs (AMD EPYC, Intel Xeon).", "levels of the glass in our DFT code, once with HSE06 and twice with dielectric-dependent PBE0, 6 runs (112 atoms): 182 to 324 s each on 16 vCPUs (AMD EPYC).", "melt and quench of the film with PET-MAD, 16 runs (166 atoms): 1,031 to 3,169 s each on 4 vCPUs (AMD EPYC, Intel Xeon).", "relaxation of the sheet on the film with PET-MAD and D3, 16 runs (202 atoms): 475 to 1,408 s each on 4 vCPUs (AMD EPYC, Intel Xeon).", "r²SCAN+rVV10 relaxation of the stack in our DFT code, 16 runs (202 atoms): 98 to 192 s each on 16 vCPUs (AMD EPYC, Intel Xeon)."]}